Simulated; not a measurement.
{"formula": "(NH4)2SO4", "space_group": "Pnma", "property": "effective masses", "method": {"name": "r²SCAN+rVV10 without spin–orbit coupling or phonons, as the bare bands' conductivity masses, averaged over each edge's carriers at 300 K", "program": "The DFT code and BoltzTraP2 26.3.1"}, "notes": ["A carrier's mass is the harmonic mean over directions.", "The distance to the next band is the least at one k-point, among the states within 0.1 eV of the edge.", "A density-of-states mass gives the effective density of states at 300 K, and can lie under the conductivity mass where a band isn't parabolic.", "The remaining notes are on the crystal's structure and ground state.", "A real form can lie above another if it is made at high pressure or temperature. DFT can also misrank two forms, as r²SCAN puts rutile above anatase, and hcp Co above bcc.", "In a crystal of molecules, the gap in r²SCAN+rVV10 was typically 35 to 45% narrower than by G₀W₀ in our tests."], "caution": "Some of these results are doubtful; see the notes after them.", "values": {"electron_mass_mₑ": 0.52, "electron_masses_by_direction_mₑ": {"along b": 0.51, "along c": 0.52, "along a": 0.53}, "electron_density_of_states_mass_mₑ": 0.51, "effective_density_of_conduction_states_at_300_K_per_cm3": 9.2e+18, "conduction_bottom_at": "Γ", "distance_to_the_next_conduction_band_eV": 1.27, "hole_mass_mₑ": 28, "hole_masses_by_direction_mₑ": {"along c": 26, "along a": 26, "along b": 32}, "hole_density_of_states_mass_mₑ": 20, "effective_density_of_valence_states_at_300_K_per_cm3": 2.3e+21, "valence_top_at": "Γ", "distance_to_the_next_valence_band_eV": 0.0}, "structure": {"cell": {"a": 7.536, "b": 6.148, "c": 10.418}, "sites": [["N", "4c", 0.0761, 0.25, 0.2016], ["N", "4c", 0.3032, 0.25, 0.8997], ["H", "4c", 0.0543, 0.25, 0.2983], ["H", "4c", 0.1681, 0.25, 0.8835], ["H", "4c", 0.3725, 0.25, 0.8145], ["H", "4c", 0.4578, 0.25, 0.3494], ["H", "8d", 0.1514, 0.1157, 0.1787], ["H", "8d", 0.1625, 0.6153, 0.4524], ["S", "4c", 0.2506, 0.25, 0.5746], ["O", "4c", 0.2592, 0.25, 0.4322], ["O", "4c", 0.4318, 0.25, 0.6308], ["O", "8d", 0.1563, 0.0513, 0.6181]], "relaxed_in": "r²SCAN+rVV10", "starting_structure": "a measured one from the Crystallography Open Database"}, "ground_state": {"method": "r²SCAN+rVV10", "program": "dft", "energy_above_hull_meV_per_atom": 6, "magnetic_order": "none"}, "notes_on_the_results": {"notes": ["The remaining notes are on the crystal's structure and ground state.", "The crystal lies 6 meV per atom above another structure of this formula, a measured one (COD 9009883) in space group Pna2_1."], "on_the_method": {"known_error": "We have no test on crystals of molecules or on bands as narrow as its holes', whose masses depend strongly on the functional, and whose real carriers often hop as small polarons."}}, "run_times": {"this_property": ["r²SCAN+rVV10 single point with band energies, 5 runs (60 atoms, 24 k-points): from 12 s (bands at 30 k-points) to 46 s (bands at 320 k-points) on 16 vCPUs, summing to 2.2 min.", "BoltzTraP2, band interpolation and Boltzmann transport (60 atoms, 13 bands, 227 irreducible k-points): 4 s on 4 vCPUs (AMD EPYC).", "Together these used 36 vCPU-minutes."]}}